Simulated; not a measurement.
{"formula": "CoP3", "space_group": "Im-3", "property": "point defect", "of": {"defect": "Si on P's site"}, "method": {"name": "r²SCAN supercell at one k-point, searched from several starting structures in PBEsol, corrected for its size, and set against HSE06's band edges", "program": "VASP 6.6.1, with our DFT code for the band edges and the permittivity, and pydefect 0.10.1 for the correction", "known_error": "Twenty-four acceptors' levels were 0.26 eV from measured ones on average, and mostly too deep; formation energies were 0.5 eV off for Schottky and Frenkel pairs, nearly all in halides, and a like calculation of neutral oxygen vacancies was 0.8 eV off; those tests had no host whose gap r²SCAN closes."}, "notes": ["This method can miss carriers that trap themselves on low-spin Co in its oxides, so it may miss one on Co here, and a shallow level may in truth be deep."], "caution": "Some of these results are doubtful; see the notes after them.", "values": {"host_band_gap_eV": 0.19, "stable_charges": [0, -1], "transition_levels": [{"charges": "0/-1", "above_valence_band_eV": 0.01, "below_conduction_band_eV": 0.18, "kind": "shallow acceptor"}], "formation_energy_with_fermi_level_at_valence_band_top_eV": {"0": -0.04, "-1": -0.03}, "formation_energy_with_fermi_level_in_mid_gap_eV": -0.13, "growth_for_these_energies": {"favours_the_defect": "most", "chemical_potentials_from_elements_at_0_K_eV": {"Si": -0.06, "P": -0.32}, "in_equilibrium_with": ["solid CoSi₂ from the Materials Project", "solid CoSi₃P₃ from the Materials Project"]}}, "structure": {"cell": {"a": 7.69}, "sites": [["Co", "8c", 0.25, 0.25, 0.25], ["P", "24g", 0, 0.1455, 0.3478]], "relaxed_in": "r²SCAN", "starting_structure": "a measured one from the Crystallography Open Database"}, "ground_state": {"method": "r²SCAN", "program": "our DFT code", "energy_above_hull_meV_per_atom": 0, "magnetic_order": "none"}, "notes_on_the_results": {"notes": ["Charges from +1 to −1 were calculated, in a supercell of 64 atoms whose images lie 10.9 Å apart. There, at one mean-value k-point, away from Γ, VASP relaxed eight defect structures with PBEsol, and then, with r²SCAN, the best at each charge that the defect held. A relaxation stops, often at its first step in the second functional, once it is predicted to gain under 4 meV more in the first or 8 meV in the second, and that gain is counted. One that runs out of steps may have up to 50 meV left. The size correction (after Kumagai and Oba) uses a static permittivity of 16.8, from our DFT code's perturbation theory with r²SCAN. That functional gives this crystal next to no gap, so the permittivity is a rough one, from a coarse k-mesh that avoids the points of high symmetry, and with the response to a field in HSE06.", "Aligned by the mean electrostatic potential, HSE06's valence-band top lies 0.15 eV below r²SCAN's, and its conduction-band bottom 0.14 eV above r²SCAN's, whose bands overlap by 0.10 eV with the supercell's settings. Since its bands meet or nearly do, r²SCAN's edges needn't be the same states as HSE06's, so whatever rests on them is rough. Unless it is said below, a deep level stays put while those edges move, so its depth changes by that edge's shift.", "The level (0/−1) is shallow: no deeper state of its hole was found by a search that began in PBEsol, and a hydrogen-like model with a calculated band mass of 0.16 free-electron masses binds it by under 0.01 eV.", "At a charge of −1, it has 2 Co at 2.25 Å and 2 P at 2.27 to 2.36 Å, where P had 2 Co at 2.22 Å and 2 P at 2.24 to 2.34 Å.", "When neutral it costs about nothing, so it mixes freely with the host.", "With so narrow a gap in r²SCAN the bands are far from parabolic, so the band mass is rough, and so is a shallow level's depth. Only the nearest neighbours are listed, so longer bonds may be left out. HSE06 may make the gap of a non-magnetic compound of Co far too wide, as it does pyrite's by over 1 eV, so levels may lie nearer one edge or both than is given. The edges' error also passes into the formation energies of charged states, and of those with a shallow or localised carrier.", "The remaining notes are on the crystal's structure and ground state.", "The ground state's bands, in r²SCAN, touch or overlap only slightly, and that functional can close a real gap."]}, "run_times": {"this_property": ["Our DFT code, r²SCAN single point (16 atoms, 4×4×4 k-mesh): 7 s on 4 vCPUs (AMD EPYC).", "Our DFT code, HSE06 single point with band energies, 2 runs (16 atoms, 4×4×4 k-mesh): 35 s (bands at 1 k-point) and 47 s (bands at 2 k-points) on 16 vCPUs (AMD EPYC).", "Our DFT code, r²SCAN single point with band energies (16 atoms, 5×5×5 k-mesh, bands at 4 k-points): 6 s on 4 vCPUs (AMD EPYC).", "Our DFT code, r²SCAN DFPT permittivity and Born charges with their ground state (16 atoms, 32 k-points): 5.9 min on 4 vCPUs (AMD EPYC).", "Our DFT code, HSE06 DFPT permittivity and Born charges with their ground state (16 atoms, 32 k-points): 19 min on 16 vCPUs (AMD EPYC).", "Our DFT code, r²SCAN DFPT Γ-point phonons with their ground state (16 atoms, 32 k-points): 17 min on 16 vCPUs (AMD EPYC).", "pydefect, finite-size charge corrections, 7 runs: 2 to 3 s each on 4 vCPUs, summing to 17 s.", "Its runs, timed or not, include those on the perfect crystal, and any on an element, but not those behind its hull of competing phases."]}}